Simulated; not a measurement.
{"formula": "La2PdIn", "space_group": "P4/mmm", "property": "optical response and colour of a metal", "method": {"name": "r²SCAN", "program": "dft", "known_error": "In our tests on 21 metals, its reflectance near 633 nm missed the measured one by 4 percentage points in the median, but by 19 to 28 in copper, TiN and AuAl₂, and in an earlier test by 38 in VN."}, "notes": ["The spectrum is that of independent particles, without local fields or spin–orbit coupling. The free electrons' damping isn't calculated, but taken as 0.1 eV. The transitions between bands are smeared by 0.1 eV, and their lifetimes, which would smooth peaks and dips, are left out.", "A reflectance is a flat surface's at normal incidence, and the colour is that of its mirror reflection in daylight. They and ε are means over polarisations. The film is free-standing and has that mean ε, and the sunlight is AM1.5G. The sphere is far smaller than the wavelength, and a value for a range is a mean over photon energy. The dip is the lowest clear local minimum from 390 to 750 nm, and its place is only rough.", "r²SCAN misplaces the f levels of La, so the transitions from or to them are unreliable.", "The lowest plasmon is taken as the first energy at which ε₁ rises through zero with an ε₂ under 2, or under 5 if that zero is sharp. The strongest peak of energy loss can lie far higher. Over 8 eV ε₁ often grazes zero, so the plasmon can be many eV wide, and another zero could have counted. Its energy hasn't been tested against measurement."], "values": {"unscreened_plasma_energy_of_free_electrons_eV": 3.92, "least_unscreened_plasma_energy_over_polarisations_eV": 3.54, "polarisation_of_plasmon_and_onset": "across c", "lowest_plasmon_eV": 10.55, "interband_onset_eV": null, "reflectance_percent": {"450 nm": 52, "550 nm": 55, "633 nm": 58, "650 nm": 57}, "permittivity_at_633_nm": {"ε1": -3.8, "ε2": 20}, "dip_in_reflectance": {"wavelength_nm": 530, "reflectance_percent": 54}, "interband_ε2": {"0.5 eV": 44, "0.75 eV": 40, "1 eV": 31, "1.25 eV": 31, "1.5 eV": 24, "2 eV": 20, "3 eV": 10, "5 eV": 8.2}, "plasmonic_quality_−ε1/ε2_at_633_nm": 0.19, "colour_CIELAB": {"L*": 80, "a*": -1, "b*": 3, "C*": 3}, "sunlight_absorbed_by_an_opaque_piece_percent": 41, "daylight_through_a_10_nm_film_percent": 25, "width_of_hyperbolic_range_eV": 0.0, "absorption_of_a_small_sphere_in_water_um2_per_um3": {"400 to 700 nm": 20, "700 to 1350 nm": 5.4}, "mean_interband_ε2_from_800_to_2500_nm": 34}, "structure": {"cell": {"a": 3.705, "c": 8.084}, "sites": [["La", "2g", 0, 0, 0.2212], ["Pd", "1c", 0.5, 0.5, 0], ["In", "1d", 0.5, 0.5, 0.5]], "relaxed_in": "r²SCAN", "starting_structure": "a calculated one from the Alexandria database"}, "ground_state": {"method": "r²SCAN", "program": "dft", "energy_above_hull_meV_per_atom": 68, "magnetic_order": "none"}, "notes_on_the_results": {"notes": ["The free electrons' plasma energy is 3.92 eV (4.1 across c and 3.5 along c). The plasmon is given for light polarised across c, where the crystal conducts best. That polarisation's ε₁ first rises through zero at 0.94 eV, but with an ε₂ of 32 that is too damped to count as a plasmon. The lowest zero that is sharp, or has little loss, is the plasmon at 10.55 eV.", "For light polarised across c, the ε₂ of the transitions between bands is already over 1 at 0.3 eV, the lowest energy that is looked at, so no onset is given. A clear window, in which it stays under 1 just above the plasmon, is looked for only where the plasmon lies under 5 eV.", "At 633 nm, depending on the polarisation, it reflects 56% across c and 61% along c, a contrast of 5 points.", "The absorption of a small sphere of it in water has no strong, clear peak between 0.5 and 5 eV, but rises to 65 μm² per μm³ by 5 eV. The sphere's plasmon needs ε₁ near −3.5 and a small ε₂.", "From 3.95 eV to 4.52 eV, ε₁ is negative for one polarisation and positive for another, and that is the widest of several such stretches. But to count as hyperbolic it has to be larger in size than ε₂ in both, and no such range is 0.05 eV wide. Within that stretch it comes nearest at 4.30 eV, where ε is −1.5 + 9.4i across c and 1.3 + 8.2i along c."]}, "run_times": {"this_property": ["r²SCAN single point with independent-particle optics (4 atoms, 576 k-points, 89 bands, k·p interpolation between the k-points): 48 s on 4 vCPUs (AMD EPYC)."]}}